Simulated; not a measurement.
{"formula": "Rh2AuSi", "space_group": "P4/mmm", "property": "Bader charges", "method": {"name": "r²SCAN, with Bader's analysis of the density", "program": "our DFT code", "known_error": "In our tests on over 100 crystals, our DFT code's and VASP's mean charges of an element differed by 0.01 e in the median, and by about 0.3 e at most, in perchlorates, where our DFT code's match a calculation with all the electrons."}, "notes": ["A Bader charge is not an oxidation state: in a salt it's usually smaller, and in an alloy it also counts how the atoms share the space.", "Our own script averages the atoms' charges, and gives any maximum of the density on a bond between two like atoms of a non-metal or metalloid to those atoms.", "Electrons between the atoms, as in an electride, count as an atom's unless the density has a maximum there.", "The values leave out spin–orbit coupling."], "structure": {"cell": {"a": 2.858, "c": 6.933}, "sites": [["Rh", "2g", 0, 0, 0.3001], ["Au", "1c", 0.5, 0.5, 0], ["Si", "1d", 0.5, 0.5, 0.5]], "relaxed_in": "r²SCAN", "starting_structure": "a calculated one from the Alexandria database"}, "values": {"mean_charges_e": {"Rh": -0.51, "Au": -0.19, "Si": 1.21}, "mean_basin_volumes_Å3": {"Rh": 15.2, "Au": 17.8, "Si": 8.4}}, "ground_state": {"method": "r²SCAN", "program": "our DFT code", "energy_above_hull_meV_per_atom": 54, "magnetic_order": "none"}, "run_times": {"this_property": ["Our DFT code, r²SCAN single point with Bader charges (4 atoms, 3,888 k-points): 38 s on 4 vCPUs (Intel Xeon)."]}}